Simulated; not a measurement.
{"formula": "Y3Se2S2", "space_group": "C2/m", "property": "orbital make-up of the electronic states", "method": {"name": "r²SCAN+rVV10, with Löwdin's projections of the states", "program": "our DFT code", "known_error": "In our tests on 61 crystals, our DFT code and VASP agreed within 0.05 eV on a centre and 1 point on a share nine times in ten, but another choice of orbitals often changes a share by 10 to 60% of itself, and typically moves a centre by 0.1 eV, or by 0.3 for an early metal's d and 0.7 for a metal's p."}, "notes": ["Our DFT code projects the states on free atoms' orbitals, made orthogonal by Löwdin's method, and our own script averages over energy, so counts and shares are approximate.", "A shell's centre is the mean energy of the middle 80% of its filled states, over all its element's atoms, and its marks are the means around their 10% and 90% points. Its count includes its share of the bonds, so a formally empty shell has one too.", "Energies are from the Fermi level, and states are counted down to −17 eV. A shell may have gaps between its marks, so its centre is a mean and needn't be a level. Weight in a distant band can pull a mark far out, and the centre too.", "Densities of states are of both spins, and are converged to about 5%, except beside narrow peaks and in dips. Those at the Fermi level are averaged over about 0.1 eV, so beside a steep edge they take in its tail.", "The rest of the states lies in shells that aren't named, such as most elements' outer s, or in no orbital, as between the atoms. Most metals' empty p shells aren't projected on, so their neighbours' counts and shares take in part of that weight.", "The d shell of Y is wide enough to take in part of the neighbours' states, so its weight in the filled states and at the Fermi level can be too high.", "These states are calculated without spin–orbit coupling, which would split Se 4p."], "structure": {"cell": {"a": 13.358, "b": 4.021, "c": 6.905, "beta": 103.58}, "sites": [["Y", "2a", 0, 0, 0], ["Y", "4i", 0.2444, 0, 0.7376], ["Se", "4i", 0.3803, 0, 0.1368], ["S", "4i", 0.1367, 0, 0.3571]], "relaxed_in": "r²SCAN+rVV10", "starting_structure": "a calculated one from the Alexandria database"}, "values": {"filled_shells": {"Y 4d": {"electrons_per_atom": 1.9, "centre_eV": null, "lower_mark_eV": null, "upper_mark_eV": -0.9}, "Se 4p": {"electrons_per_atom": 4.7, "centre_eV": -4.5, "lower_mark_eV": -5.7, "upper_mark_eV": -3.3}, "S 3p": {"electrons_per_atom": 4.7, "centre_eV": -4.3, "lower_mark_eV": -5.5, "upper_mark_eV": -3.3}}, "states_at_the_fermi_level_per_eV_per_atom": 0.29, "mean_states_per_eV_per_atom_in_ranges_from_the_fermi_level": {"−1.5 to 0 eV": 0.095, "−0.3 to 0 eV": 0.24, "0 to 0.3 eV": 0.31, "0 to 1.5 eV": 0.49}, "shares_at_the_fermi_level_percent": {"Y 4d": 84, "S 3p": 5, "Se 4p": 5, "the rest": 5}, "states_at_the_fermi_level_per_eV_per_atom_of_its_element": {"Y 4d": 0.57, "Se 4p": 0.053, "S 3p": 0.055}}, "ground_state": {"method": "r²SCAN+rVV10", "program": "our DFT code", "energy_above_hull_meV_per_atom": 14, "magnetic_order": "none"}, "notes_on_the_results": {"notes": ["Part of Y 4d lies far down, among the s bands, which pull its lower mark down to −12.3 eV, and can pull its centre too, which comes out at −4.85 eV, so neither is given as a value.", "Within 1.5 eV of the Fermi level the density of states, per eV and atom and averaged over about 0.1 eV, is highest (0.68) at +1.45 eV. Unaveraged, it is under 0.002, as in a gap or a very light band, from about −2.68 to −0.88 eV.", "The remaining notes are on the crystal's structure and ground state.", "Another structure of this formula, one from Alexandria in space group C2/m too but with its atoms arranged differently, lies 12 meV per atom below the crystal."]}, "run_times": {"this_property": ["Our DFT code, r²SCAN+rVV10 single point with density of states (7 atoms, 486 k-points, 2,890-point k-mesh for the density of states): 40 s on 16 vCPUs (AMD EPYC)."]}}